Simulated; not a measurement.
{"formula": "Sr6Rh2Pt", "space_group": "P-31m", "property": "Bader charges", "method": {"name": "r²SCAN, with Bader's analysis of the density", "program": "our DFT code", "known_error": "In our tests on over 100 crystals, our DFT code's and VASP's mean charges of an element differed by 0.01 e in the median, and by about 0.3 e at most, in perchlorates, where our DFT code's match a calculation with all the electrons."}, "notes": ["A Bader charge is not an oxidation state: in a salt it's usually smaller, and in an alloy it also counts how the atoms share the space.", "Our own script averages the atoms' charges, and gives any maximum of the density on a bond between two like atoms of a non-metal or metalloid to those atoms.", "Electrons between the atoms, as in an electride, count as an atom's unless the density has a maximum there.", "The values leave out spin–orbit coupling."], "structure": {"cell": {"a": 7.323, "c": 7}, "sites": [["Sr", "6k", 0.3357, 0, 0.2398], ["Rh", "2c", "1/3", "2/3", 0], ["Pt", "1b", 0, 0, 0.5]], "relaxed_in": "r²SCAN", "starting_structure": "a calculated one from the Alexandria database"}, "values": {"mean_charges_e": {"Sr": 1.14, "Rh": -2.28, "Pt": -2.28}, "mean_basin_volumes_Å3": {"Sr": 27.1, "Rh": 52.4, "Pt": 57.6}}, "ground_state": {"method": "r²SCAN", "program": "our DFT code", "energy_above_hull_meV_per_atom": 62, "magnetic_order": "none"}, "run_times": {"this_property": ["Our DFT code, r²SCAN single point with Bader charges (9 atoms, 7×7×7 k-mesh): 21 s on 4 vCPUs (AMD EPYC)."]}}